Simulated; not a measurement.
{"formula": "C16H6O10Ti2", "space_group": "I4_122", "property": "band gap under pressure", "method": {"name": "r²SCAN+rVV10, from cells of slightly less and more volume with the shape and atoms relaxed, at 0 K", "program": "dft", "known_error": "In our tests of r²SCAN on nine mostly stiff crystals without moments, the gap's dE/d ln V was on average 1.0 eV from the measured one and its dE/dP 7 meV per GPa, though a soft crystal's error per GPa can be many times that."}, "notes": ["The remaining notes are on the crystal's structure and ground state.", "The gap in r²SCAN+rVV10 is typically 20 to 30% too narrow, by our tests."], "caution": "Some of these results are doubtful; see the notes after them.", "structure": {"cell": {"a": 15.1, "c": 11.96}, "sites": [["Ti", "8e", 0.1974, 0.8026, 0], ["H", "8c", 0, 0, 0.113], ["H", "16g", 0.0689, 0.6246, 0.8282], ["C", "8c", 0, 0, 0.2034], ["C", "8c", 0, 0, 0.4385], ["C", "16g", 0.0391, 0.569, 0.8711], ["C", "16g", 0.0409, 0.5679, 0.9875], ["C", "16g", 0.0897, 0.6392, 0.0467], ["O", "8f", 0.7569, 0.25, 0.125], ["O", "16g", 0.1025, 0.7108, 0.9933], ["O", "16g", 0.1163, 0.6237, 0.1441]], "relaxed_in": "r²SCAN+rVV10", "starting_structure": "a measured one from the Crystallography Open Database"}, "values": {"gap_slope_with_pressure_meV_per_GPa": null, "gap_slope_with_log_volume_eV": null, "least_direct_gap_slope_with_log_volume_eV": null, "hydrostatic_bulk_modulus_GPa": 38.3}, "ground_state": {"method": "r²SCAN+rVV10", "program": "dft", "energy_above_hull_meV_per_atom": 183, "band_gap_eV": 2.65, "magnetic_order": "none"}, "notes_on_the_results": {"notes": ["With 2% less and more volume (steps of 0.02 in ln V), and the shape and atoms relaxed, the pressure changes by +0.76 and −0.77 GPa, which is a bulk modulus of 38.3 GPa. Each 1% of volume changes a by 0.41% and c by 0.19%.", "The r²SCAN+rVV10 gap changes by +36 meV when squeezed and by −83 meV when stretched. Those make no single slope. The squeezed side alone gives a dE/d ln V of −1.78 eV and the stretched side −4.15, and neither counts as a result.", "The least direct gap changes by +40 meV when squeezed and by −80 meV when stretched. Those make no single slope. The squeezed side alone gives a dE/d ln V of −1.98 eV and the stretched side −4.01, and neither counts as a result."]}, "run_times": {"this_property": ["r²SCAN+rVV10 relaxation in a fixed cell, 5 runs (68 atoms, 32 k-points): from 18 s (1 step) to 58 s (6 steps) on 16 vCPUs (AMD EPYC), summing to 3.1 min.", "r²SCAN+rVV10 single point with band energies, 3 runs (68 atoms, 2×2×2 k-mesh): from 24 s to 33 s (both of those: bands at 28 k-points) on 16 vCPUs (AMD EPYC), summing to 84 s.", "Together these used 72 vCPU-minutes."]}}